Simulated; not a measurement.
{"formula": "BaCuS3", "space_group": "P2_1", "property": "relaxed structure and formation energy", "method": {"name": "r²SCAN+rVV10", "program": "dft", "known_error": "On compounds with a large volume per atom in our tests, it missed measured formation enthalpies by 0.06 eV per atom and volumes by 1.7% on average. Its competing phases and elements may have used one too. Put on one zero, their energies agreed within 0.13 meV per atom in nine of ten, but about one magnetic run in fifty ended in another state."}, "notes": ["A learned potential took the relaxation's first steps, and DFT finished it. No distortion of lower symmetry was looked for, except any that an order of spins or orbitals brings, so the crystal may be unstable against one.", "The hull is built from a list of measured and predicted phases of these elements, in the same method. Most of those were relaxed by a learned potential and then loosely by DFT, which in a few left the potential's cell as it was.", "In our tests the cohesive energies of 22 transition metals missed by 0.4 eV per atom on average, and a compound carries its elements' errors in proportion.", "The states at the Fermi level are averaged over about 0.1 eV.", "A label such as S1 counts that element's sites, in the structure's order.", "The formation energy is relative to bcc Ba, fcc Cu and orthorhombic S₈.", "Our list of phases has no other structure of this formula, so none was compared."], "structure": {"cell": {"a": 4.926, "b": 6.29, "c": 7.888, "beta": 100.91}, "sites": [["Ba", "2a", 0.2556, 0, 0.2573], ["Cu", "2a", 0.4536, -0.0016, 0.845], ["S", "2a", 0.0984, 0.8928, 0.6399], ["S", "2a", 0.3008, 0.5041, 0.3764], ["S", "2a", 0.2991, 0.3035, 0.9419]], "relaxed_in": "r²SCAN+rVV10", "before_relaxation": {"source": "a calculated one from the Alexandria database", "space_group": "P2_1", "cell": {"a": 4.979, "b": 6.438, "c": 7.955, "beta": 100.96}, "sites": [["Ba", "2a", 0.2484, 0, 0.2542], ["Cu", "2a", 0.452, 0.0017, 0.8437], ["S", "2a", 0.0926, 0.8944, 0.6404], ["S", "2a", 0.3018, 0.5089, 0.3769], ["S", "2a", 0.3069, 0.3044, 0.943]]}}, "values": {"formation_energy_eV_per_atom": -1.078, "energy_above_hull_meV_per_atom": 64, "cohesive_energy_eV_per_atom": 4.2, "band_gap_eV": 0.0, "states_at_fermi_level_per_eV_per_atom": 0.52, "unenhanced_sommerfeld_coefficient_mJ_per_K2_per_mol_of_atoms": 1.23, "density_g_per_cm3": 4.11, "volume_Å3_per_atom": 24.0, "magnetic_order": "none", "dimensions_of_bonding": 3, "is_polar": true, "nearest_neighbours_Å": {"S–S": 2.07, "Cu–S": 2.24, "Ba–S": 3.14}, "neighbours": {"Ba": "8 S at 3.14 to 3.32 Å [1 more S at 3.99 Å]", "Cu": "4 S (1 at 2.24, 2 at 2.25 and 1 at 2.31 Å) [CuS₄, with angles of 85 to 128°]", "S1": "1 S at 2.07 Å, 1 Cu at 2.25 Å (S–S–Cu 123°) and 2 Ba at 3.22 and 3.32 Å", "S2": "1 S at 2.07 Å, 1 Cu at 2.31 Å (S–S–Cu 125°) and 3 Ba (1 at 3.25, 1 at 3.28 and 1 at 3.30 Å)", "S3": "2 Cu at 2.24 and 2.25 Å (123° apart) and 3 Ba (1 at 3.14 and 2 at 3.18 Å)"}, "shortest_distances_of_other_pairs_Å": {"Ba–Cu": 3.57, "Cu–Cu": 3.96}, "lowest_mixture_of_other_formulas": [{"formula": "BaS3", "space_group": "P-42_1m", "share_of_atoms": 0.4, "formation_energy_eV_per_atom": -1.321, "structure_is_from": "the Materials Project"}, {"formula": "BaCuS2", "space_group": "P4/nmm", "share_of_atoms": 0.4, "formation_energy_eV_per_atom": -1.389, "structure_is_from": "the Materials Project"}, {"formula": "CuS", "space_group": "R-3m", "share_of_atoms": 0.2, "formation_energy_eV_per_atom": -0.291, "structure_is_from": "our own calculations"}], "energy_above_that_mixture_meV_per_atom": 64}, "notes_on_the_results": {"notes": ["Through its 8 S, Ba shares edges with 2 Ba and 4 Cu, and corners with 10 Ba and 3 Cu. Through its 4 S, Cu shares edges with 4 Ba, and corners with 3 Ba and 2 Cu (Cu–S–Cu 123°).", "The CuS in the mixture lies 8 meV per atom below a measured form, which is in space group P6_3/mmc (COD 9009723).", "The relaxed crystal is itself among the listed phases, one from Alexandria.", "No lower state came from starting with parallel or opposed spins. The first, coarse run had moments, which died in the relaxation."]}, "run_times": {"relaxation_and_ground_state": ["The learned potential PET-MAD, first guess at the structure, which DFT may not use (10 atoms): 18 s on 4 vCPUs (Intel Xeon).", "r²SCAN+rVV10 single point, 4 runs (10 atoms): from 17 s to 24 s (both of those: 144 k-points, light settings) on 4 vCPUs (AMD EPYC), summing to 83 s.", "r²SCAN+rVV10 single point, 9 runs: from 16 s (10 atoms, 144 k-points, spin-polarised, light settings) to 27 s (20 atoms, 72 k-points, spin-polarised, light settings) on 16 vCPUs, summing to 3.1 min.", "r²SCAN+rVV10 relaxation, 2 runs (10 atoms, 144 k-points, spin-polarised, 8 steps): 54 to 81 s each on 16 vCPUs.", "r²SCAN+rVV10 single point with band energies (10 atoms, 200 k-points, bands at 262 k-points): 31 s on 16 vCPUs (AMD EPYC).", "Together these used 1.7 vCPU-hours."]}}